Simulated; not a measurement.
{"material": "amorphous SiO₂/largely crystalline HfO₂ with an oxide layer of Al", "family": "dipole layers between amorphous silica and largely crystalline hafnia", "design": {"dopant": "Al", "codopant": null, "share": 50}, "added_cations_1e14_per_cm2": {"Al": 7.26}, "method": "Learned potentials made this structure. NEP89 quenched the two films, and PET-MAD relaxed them, and then, with every mass set to 25 u, melted the middle of the stack at 5000 K, held it at 3200 K for 4.5 ps, cooled it to 1400 K in 9 ps and then to 100 K, and relaxed it. r²SCAN at 500 eV (PAW, Γ point, dipole correction) then relaxed it for up to 12 steps, towards 0.12 eV/Å. Atoms tagged 0 stayed where the potentials put them, and those tagged 2 moved as one body. The undoped stacks' and crystalline oxides' values were calculated beforehand in the DFT code, with the same PAW files. A threshold shift is the vacuum step of a blank, which is the same stack with a layer of HfO₂, less this stack's.", "check_against_measurements": "This method missed its check: for six elements, differences between mean shifts were 0.32 V off, where 0.25 was allowed and predicting no change gives 0.44. That supports a large change's direction, and not its size. The other quantities are unchecked. Measured with Al alone, in other stacks: +40 mV for each 10¹⁴/cm² (Suarez-Segovia et al., IEEE Electron Device Letters), and +0.12 V for 0.56 nm of its oxide (Zheng et al., IEEE Transactions on Electron Devices, 2022).", "limits": "There is no silicon channel, gate metal or fixed charge, and the layer was put at the interface by hand. The potentials have no explicit long-range electrostatics. PET-MAD's energies favour large dipoles more than r²SCAN's do, so it probably exaggerates differences between layers. The slab's free faces can set its gap. The melt's height is fixed by an assumed volume for each oxide, which the added thickness mostly repeats.", "note": "This is one small glass. Its step scatters from glass to glass by 0.6 to 1.2 V, depending on the layer, so only the mean of many is a prediction. A state's shares are as the DFT code divides it among the atoms, and another division would give other shares.", "zero_of_the_shifts": "The blank only adds HfO₂ to HfO₂, which should shift nothing, yet its vacuum step lies 0.26 ± 0.05 V from that of the stack with no layer, for an unknown cause. So the zero of these shifts is unsure by about that much, and those from the blank were mostly more negative than the measured ones.", "threshold_shift_of_all_cells_V": {"mean": 0.183, "standard_error": 0.08, "cells": 128, "mean_from_the_stack_with_no_layer": 0.448}, "r2SCAN": {"vacuum_step_hafnia_less_silica_eV": -2.16, "slab_gap_eV": 3.725, "highest_filled_state_shares": {"O": 0.96, "Si": 0.04, "Hf": 0.0, "Al": 0.0}, "lowest_empty_state_shares": {"O": 0.39, "Si": 0.0, "Hf": 0.61, "Al": 0.0}, "threshold_shift_V": 0.87, "largest_force_left_eV_per_angstrom": 0.066, "dopants": {"Al": {"effective_coordination_number": 4.09, "oxygen_bond_angstrom": 1.79, "share_of_its_oxygens_on_Si": 0.38, "share_of_its_oxygens_on_Hf": 0.65}}, "Si_O_Si_bridges": 42, "oxygens_on_one_Si": 12, "O_O_bonds": 0}, "structure_from_the_learned_potentials": {"cell_angstrom": [10.5, 10.5, 28.0], "elements": "O O O Si O Si Si Si Si O O O Si O O Si O O Si O Si O O Si O Si O Si O Si O O O O O Si O O Si O Si O O O O O O Si O O O O O O O Si O Si Si Si Si O Si O O O O O Si O O O O Hf O Hf Hf O O O O O O O O O Hf Hf O O O Hf O Hf O O O O Hf O Hf O O O Hf O Hf Hf O O O O Hf Hf Hf O Hf Hf O Hf O O O Hf Hf Hf O O O Hf O Hf O O O O O O O O Hf O O O O Al O Al O O Al O Al Al O O Al Al O O O O O Al", "tags": "10100111100101111100001100001000111111010101001000010001111010110101010022122122122221112121112222212211211121221221111211112212122111212111122211111111111111111111", "positions_angstrom": [[4.516, 5.087, 12.435], [8.64, 5.703, 7.452], [1.839, 9.758, 9.097], [5.654, 4.928, 6.642], [6.681, 10.021, 8.752], [5.403, 0.391, 8.656], [0.213, 5.471, 13.294], [4.575, 5.098, 10.711], [1.795, 4.891, 9.194], [6.353, 4.644, 8.089], [8.553, 8.902, 7.334], [0.533, 4.099, 14.097], [1.719, 0.686, 8.433], [5.629, 1.986, 12.535], [5.823, 6.08, 10.471], [9.163, 8.75, 11.549], [4.274, 9.695, 8.551], [9.418, 2.744, 11.082], [2.967, 1.622, 5.864], [2.766, 3.223, 5.553], [8.082, 9.222, 8.831], [2.188, 3.916, 7.922], [7.315, 7.781, 9.209], [0.517, 2.554, 10.78], [8.873, 7.211, 5.305], [7.969, 4.474, 8.299], [9.904, 9.843, 5.293], [2.728, 4.519, 6.507], [9.853, 5.134, 11.98], [0.227, 0.651, 5.834], [0.451, 7.987, 6.674], [4.494, 1.259, 5.371], [7.355, 4.346, 12.245], [9.064, 9.543, 10.07], [8.318, 4.653, 9.833], [3.058, 8.705, 9.058], [1.086, 1.638, 9.589], [8.236, 7.39, 11.48], [8.563, 2.838, 5.911], [3.223, 2.41, 13.725], [8.208, 5.837, 5.881], [5.454, 1.092, 10.07], [2.876, 1.287, 7.458], [4.928, 3.559, 10.437], [8.455, 3.114, 7.525], [5.592, 3.574, 5.777], [1.716, 6.17, 12.921], [9.53, 8.482, 6.12], [0.432, 0.506, 7.45], [6.58, 5.996, 5.834], [1.726, 0.815, 5.172], [3.18, 5.442, 9.946], [4.114, 5.325, 6.768], [0.811, 6.047, 8.461], [7.326, 1.817, 5.496], [6.778, 7.423, 10.679], [3.355, 1.569, 11.277], [2.508, 1.365, 12.619], [4.891, 2.09, 11.135], [1.43, 6.865, 7.209], [6.199, 4.964, 13.216], [1.761, 5.754, 6.058], [8.71, 4.21, 11.332], [1.065, 4.034, 10.337], [8.563, 4.352, 5.225], [5.869, 8.405, 11.577], [5.712, 1.647, 7.609], [3.024, 8.208, 10.623], [5.797, 2.002, 6.038], [0.241, 8.408, 11.752], [2.737, 7.598, 7.839], [9.898, 2.016, 5.53], [8.19, 3.107, 21.015], [9.664, 10.106, 22.399], [3.807, 7.57, 13.474], [9.666, 3.106, 22.399], [1.827, 8.356, 21.296], [1.86, 6.524, 17.224], [0.46, 4.854, 22.767], [2.94, 6.606, 21.012], [9.314, 2.869, 17.38], [5.661, 6.608, 20.818], [8.519, 1.358, 22.828], [3.268, 4.856, 22.826], [8.188, 6.61, 21.016], [6.404, 10.0, 16.996], [5.364, 2.997, 18.721], [2.916, 8.253, 17.403], [0.459, 8.357, 22.77], [6.358, 6.483, 13.639], [5.66, 10.107, 20.818], [5.468, 10.235, 18.794], [6.789, 4.84, 19.166], [0.373, 6.621, 18.656], [0.413, 3.106, 20.811], [5.708, 1.356, 22.775], [2.942, 3.107, 21.011], [8.519, 8.359, 22.828], [4.414, 3.105, 22.402], [1.667, 8.347, 19.158], [7.077, 1.358, 21.303], [3.266, 1.357, 22.825], [8.702, 8.78, 15.47], [3.599, 9.527, 15.879], [7.079, 4.858, 21.302], [1.356, 1.219, 15.286], [5.56, 6.656, 18.562], [0.33, 10.016, 18.674], [0.411, 10.105, 20.812], [9.604, 4.973, 18.727], [0.411, 6.607, 20.813], [8.52, 4.859, 22.827], [8.266, 8.392, 17.491], [7.075, 8.358, 21.305], [1.829, 4.855, 21.296], [5.108, 1.376, 15.453], [0.524, 3.289, 18.582], [2.061, 8.353, 12.424], [6.881, 1.312, 19.113], [4.411, 10.106, 22.402], [9.802, 7.046, 16.884], [5.835, 3.974, 14.406], [1.114, 1.388, 19.059], [8.023, 4.688, 17.59], [1.828, 1.357, 21.296], [9.664, 6.607, 22.399], [9.618, 8.293, 18.999], [5.708, 4.856, 22.772], [1.849, 3.693, 17.047], [4.412, 6.605, 22.402], [5.663, 3.106, 20.818], [7.887, 1.383, 16.988], [7.161, 6.531, 17.263], [6.843, 8.348, 19.102], [3.266, 8.356, 22.824], [4.305, 6.756, 16.975], [0.459, 1.358, 22.767], [4.31, 1.325, 18.578], [1.326, 9.582, 16.986], [9.063, 10.413, 17.764], [1.814, 3.089, 15.12], [2.939, 10.107, 21.012], [8.188, 10.108, 21.015], [5.707, 8.356, 22.777], [9.858, 6.435, 14.205], [3.121, 5.227, 16.959], [2.47, 10.318, 13.161], [10.153, 7.758, 15.232], [7.979, 0.909, 15.145], [6.725, 3.149, 17.2], [7.92, 9.872, 14.291], [1.06, 1.97, 12.213], [1.879, 10.053, 15.258], [5.554, 7.998, 13.234], [6.141, 9.322, 14.297], [8.652, 9.675, 12.755], [5.24, 10.182, 15.569], [5.084, 2.422, 14.116], [1.106, 8.586, 14.565], [1.558, 4.908, 19.263], [4.345, 8.52, 18.772], [3.138, 4.904, 15.142], [4.312, 4.627, 18.224], [3.338, 5.863, 13.671]]}, "structure_after_r2SCAN": {"cell_angstrom": [10.5, 10.5, 28.0], "elements": "O O O Si O Si Si Si Si O O O Si O O Si O O Si O Si O O Si O Si O Si O Si O O O O O Si O O Si O Si O O O O O O Si O O O O O O O Si O Si Si Si Si O Si O O O O O Si O O O O Hf O Hf Hf O O O O O O O O O Hf Hf O O O Hf O Hf O O O O Hf O Hf O O O Hf O Hf Hf O O O O Hf Hf Hf O Hf Hf O Hf O O O Hf Hf Hf O O O Hf O Hf O O O O O O O O Hf O O O O Al O Al O O Al O Al Al O O Al Al O O O O O Al", "tags": "10100111100101111100001100001000111111010101001000010001111010110101010022122122122221112121112222212211211121221221111211112212122111212111122211111111111111111111", "positions_angstrom": [[4.546, 5.167, 12.385], [8.64, 5.703, 7.452], [1.847, 9.76, 9.099], [5.654, 4.928, 6.642], [6.681, 10.021, 8.752], [5.414, 0.402, 8.652], [0.218, 5.602, 13.183], [4.603, 5.137, 10.662], [1.814, 4.906, 9.181], [6.353, 4.644, 8.089], [8.553, 8.902, 7.334], [0.487, 4.242, 14.021], [1.719, 0.686, 8.433], [5.665, 2.046, 12.504], [5.865, 6.105, 10.45], [9.19, 8.813, 11.494], [4.276, 9.718, 8.535], [9.447, 2.79, 11.112], [2.967, 1.622, 5.864], [2.766, 3.223, 5.553], [8.082, 9.222, 8.831], [2.188, 3.916, 7.922], [7.349, 7.774, 9.192], [0.536, 2.586, 10.772], [8.873, 7.211, 5.305], [7.969, 4.474, 8.299], [9.904, 9.843, 5.293], [2.728, 4.519, 6.507], [9.887, 5.24, 11.863], [0.227, 0.651, 5.834], [0.451, 7.987, 6.674], [4.494, 1.259, 5.371], [7.402, 4.432, 12.25], [9.094, 9.581, 10.02], [8.314, 4.649, 9.826], [3.071, 8.716, 9.032], [1.081, 1.631, 9.603], [8.244, 7.467, 11.48], [8.563, 2.838, 5.911], [3.275, 2.519, 13.666], [8.208, 5.837, 5.881], [5.495, 1.111, 10.065], [2.876, 1.287, 7.458], [4.951, 3.596, 10.414], [8.455, 3.114, 7.525], [5.592, 3.574, 5.777], [1.736, 6.264, 12.826], [9.53, 8.482, 6.12], [0.432, 0.506, 7.45], [6.58, 5.996, 5.834], [1.726, 0.815, 5.172], [3.204, 5.476, 9.911], [4.114, 5.325, 6.768], [0.811, 6.047, 8.461], [7.326, 1.817, 5.496], [6.801, 7.456, 10.658], [3.389, 1.603, 11.244], [2.553, 1.452, 12.593], [4.924, 2.128, 11.102], [1.43, 6.865, 7.209], [6.22, 5.078, 13.164], [1.761, 5.754, 6.058], [8.739, 4.259, 11.318], [1.116, 4.049, 10.341], [8.563, 4.352, 5.225], [5.867, 8.462, 11.496], [5.712, 1.647, 7.609], [3.056, 8.225, 10.598], [5.797, 2.002, 6.038], [0.263, 8.462, 11.692], [2.737, 7.598, 7.839], [9.898, 2.016, 5.53], [8.167, 3.318, 20.804], [9.641, 10.317, 22.188], [3.831, 7.664, 13.415], [9.642, 3.317, 22.188], [1.803, 8.567, 21.085], [1.81, 6.699, 17.008], [0.437, 5.065, 22.556], [2.916, 6.817, 20.801], [9.329, 3.085, 17.16], [5.638, 6.819, 20.607], [8.496, 1.568, 22.617], [3.244, 5.067, 22.615], [8.165, 6.82, 20.805], [6.435, 10.123, 16.824], [5.383, 3.208, 18.506], [2.89, 8.426, 17.208], [0.436, 8.568, 22.559], [6.376, 6.598, 13.585], [5.636, 10.317, 20.607], [5.45, 10.442, 18.588], [6.783, 5.061, 18.96], [0.343, 6.808, 18.454], [0.39, 3.316, 20.6], [5.685, 1.566, 22.564], [2.919, 3.317, 20.8], [8.496, 8.569, 22.617], [4.39, 3.316, 22.191], [1.651, 8.532, 18.953], [7.054, 1.568, 21.092], [3.243, 1.568, 22.614], [8.727, 8.97, 15.321], [3.612, 9.701, 15.721], [7.055, 5.068, 21.091], [1.345, 1.358, 15.13], [5.532, 6.853, 18.363], [0.317, 10.224, 18.46], [0.387, 10.316, 20.602], [9.574, 5.157, 18.587], [0.388, 6.818, 20.602], [8.497, 5.07, 22.616], [8.23, 8.605, 17.32], [7.052, 8.568, 21.094], [1.806, 5.065, 21.085], [5.187, 1.522, 15.403], [0.494, 3.481, 18.396], [2.076, 8.42, 12.361], [6.87, 1.518, 18.898], [4.387, 10.316, 22.192], [9.709, 7.139, 16.711], [5.856, 4.099, 14.36], [1.1, 1.587, 18.868], [8.041, 4.942, 17.381], [1.804, 1.567, 21.084], [9.641, 6.818, 22.188], [9.609, 8.5, 18.781], [5.685, 5.066, 22.561], [1.844, 3.852, 16.898], [4.388, 6.816, 22.191], [5.64, 3.316, 20.606], [7.89, 1.612, 16.784], [7.102, 6.759, 17.07], [6.827, 8.555, 18.928], [3.243, 8.567, 22.613], [4.26, 6.917, 16.8], [0.436, 1.568, 22.556], [4.318, 1.544, 18.371], [1.31, 9.764, 16.794], [9.052, 10.642, 17.585], [1.8, 3.221, 14.99], [2.915, 10.317, 20.801], [8.165, 10.318, 20.804], [5.684, 8.567, 22.566], [9.852, 6.603, 14.04], [3.077, 5.39, 16.813], [2.508, 10.407, 13.141], [10.141, 7.903, 15.092], [8.004, 1.103, 14.957], [6.759, 3.391, 17.008], [7.934, 10.053, 14.145], [1.102, 2.047, 12.213], [1.895, 10.199, 15.062], [5.566, 8.103, 13.159], [6.163, 9.472, 14.154], [8.698, 9.809, 12.643], [5.259, 10.32, 15.421], [5.119, 2.553, 14.056], [1.134, 8.676, 14.464], [1.54, 5.116, 19.054], [4.331, 8.728, 18.558], [3.145, 5.008, 15.022], [4.289, 4.82, 18.066], [3.358, 5.965, 13.57]]}, "run_times": ["melt and quench of 2 cells with the learned potential PET-MAD, 64 runs (164 atoms): 2,243 to 5,578 s each on 4 vCPUs (AMD EPYC, Intel Xeon).", "r²SCAN relaxation, 128 runs (164 atoms): 92 to 671 s each on 16 vCPUs (AMD EPYC, Intel Xeon).", "HSE06 single point, 4 runs (164 atoms): 344 to 856 s each on 16 vCPUs (AMD EPYC, Intel Xeon)."]}